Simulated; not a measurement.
{"material": "amorphous As₄₃Sb₉Se₄₈", "family": "chalcogenide glasses", "design": {"Ge": 0, "As": 43, "Sb": 9, "Si": 0, "Ga": 0, "chalcogens": {"Se": 100}}, "nominal_atomic_percent": {"As": 43, "Sb": 9, "Se": 48.0}, "method": "One small cell of this glass, which a learned potential quenched from the melt. r²SCAN-D3 in the DFT code relaxed the atoms without spin, in a cell whose volume the potential had set, and HSE06 was run on the result. A gap lies between a cell's highest filled and lowest empty levels at Γ. The gap without tail states leaves about four orbitals per hundred atoms out of each band. The formation energy is from the elements' crystals, with no correction. The quench is many orders of magnitude faster than any real melt's, and the glass has no hydrogen or pores, so a deposited film may be denser or lighter. This composition may crystallise or unmix when it is really melted. In tests r²SCAN-D3 lowered the potential's resting cells by 20 to 75 meV/atom, so the potential's structures are approximate. No glass with Sb and without Ge was compared with measurements. In such selenides this potential has given Sb four Se at 2.72 Å, where measured Ge–Ga–Sb–Se glasses have three at 2.58 Å, so this network may be its artefact.", "check_against_measurements": "None of these values has been checked against measurements.", "atoms_in_the_cell": {"As": 34, "Sb": 8, "Se": 38}, "shows_crystalline_order": false, "formation_energy_ev_per_atom": -0.039, "r2scan_gap_ev": 1.089, "r2scan_gap_without_tail_states_ev": 1.618, "hse06_gap_ev": 1.494, "hse06_gap_without_tail_states_ev": 2.07, "relaxation": {"converged": true, "steps": 17, "energy_change_ev": -2.587, "largest_force_left_ev_per_angstrom": 0.047}, "structure_from_the_learned_potential": {"cubic_cell_side_angstrom": 13.412, "positions_angstrom": {"As": [[5.094, 6.227, 12.594], [5.099, 5.581, 2.993], [3.562, 5.938, 9.0], [11.194, 5.936, 10.58], [2.434, 12.585, 4.702], [5.729, 3.376, 4.108], [2.951, 8.063, 10.135], [3.517, 12.587, 8.119], [11.801, 1.897, 10.636], [10.564, 0.108, 8.106], [1.599, 7.902, 6.533], [7.18, 5.18, 11.706], [5.078, 4.355, 0.83], [3.804, 4.678, 11.14], [3.915, 12.576, 1.12], [3.39, 0.362, 12.363], [5.903, 0.672, 1.282], [5.241, 12.513, 11.313], [2.211, 2.212, 9.802], [6.641, 8.444, 4.424], [6.474, 7.939, 8.603], [1.795, 3.84, 2.163], [10.258, 1.265, 0.241], [1.389, 13.326, 9.285], [10.749, 6.747, 12.952], [7.729, 7.805, 1.312], [7.416, 12.692, 2.699], [8.031, 0.844, 5.598], [6.109, 9.663, 0.848], [10.634, 4.297, 7.743], [1.123, 5.512, 8.623], [11.391, 4.013, 2.265], [9.514, 9.339, 2.178], [5.203, 10.034, 3.1]], "Sb": [[5.28, 9.341, 6.618], [12.574, 4.543, 4.678], [12.653, 10.656, 4.859], [0.408, 5.491, 11.229], [13.165, 8.541, 1.832], [10.167, 11.552, 10.937], [7.085, 5.067, 6.914], [10.424, 8.729, 7.539]], "Se": [[5.218, 0.427, 9.285], [12.066, 1.763, 1.762], [13.283, 5.107, 1.253], [9.869, 6.321, 6.538], [1.083, 3.227, 7.939], [0.509, 2.767, 11.578], [8.302, 9.44, 8.908], [11.773, 11.56, 8.895], [8.613, 9.807, 4.393], [3.278, 0.764, 6.319], [7.012, 0.134, 12.621], [5.187, 8.954, 10.38], [2.721, 5.751, 3.288], [9.499, 12.426, 6.23], [4.075, 8.624, 1.535], [8.786, 13.375, 9.753], [2.618, 0.505, 2.641], [3.876, 7.268, 6.003], [11.799, 13.34, 12.191], [12.652, 11.047, 2.297], [7.872, 4.386, 4.524], [6.175, 12.917, 4.759], [11.006, 7.641, 2.997], [12.233, 8.619, 12.81], [8.497, 3.393, 8.348], [11.848, 8.053, 9.636], [0.157, 13.035, 5.324], [2.053, 9.464, 8.348], [8.869, 1.078, 3.335], [7.447, 4.068, 0.447], [1.006, 2.819, 4.194], [4.975, 3.559, 6.375], [10.343, 3.137, 12.071], [8.676, 7.95, 12.487], [11.1, 2.808, 5.883], [5.826, 3.518, 10.512], [1.87, 12.204, 11.357], [1.539, 9.404, 4.642]]}}, "structure_relaxed_by_dft": {"cubic_cell_side_angstrom": 13.412, "positions_angstrom": {"As": [[5.211, 6.262, 12.88], [5.078, 5.398, 3.069], [3.416, 5.999, 9.262], [10.983, 5.987, 10.539], [2.642, 12.596, 4.78], [5.356, 3.254, 4.422], [2.848, 8.246, 10.113], [3.488, 12.632, 8.34], [11.298, 2.019, 10.057], [11.066, 13.172, 8.027], [1.38, 7.851, 6.32], [7.098, 5.139, 11.686], [5.33, 4.225, 0.907], [3.594, 4.925, 11.518], [4.184, 12.778, 1.321], [3.56, 0.562, 12.63], [6.215, 0.876, 1.346], [5.285, 12.594, 11.501], [2.076, 2.394, 10.004], [6.556, 8.111, 4.397], [6.333, 7.634, 8.549], [1.67, 3.812, 2.009], [10.371, 1.234, 0.216], [1.427, 0.03, 9.562], [10.649, 6.972, 12.846], [7.717, 7.97, 1.353], [7.61, 12.661, 2.631], [8.535, 0.727, 5.541], [6.182, 9.904, 0.987], [10.722, 3.9, 8.184], [1.048, 5.544, 8.632], [11.348, 3.833, 2.214], [9.44, 9.469, 2.437], [5.218, 9.929, 3.269]], "Sb": [[5.079, 8.917, 6.539], [12.366, 4.384, 4.68], [12.737, 10.722, 4.664], [0.168, 5.51, 11.184], [13.137, 8.693, 1.646], [9.685, 11.817, 11.016], [7.362, 5.22, 6.636], [10.305, 8.436, 7.228]], "Se": [[5.378, 0.345, 9.374], [12.306, 1.719, 1.613], [13.148, 5.184, 1.366], [9.985, 6.145, 6.209], [1.244, 3.263, 7.941], [0.127, 2.887, 11.386], [8.134, 9.246, 8.508], [11.557, 11.161, 9.289], [8.408, 9.685, 4.613], [3.447, 0.763, 6.486], [7.122, 0.401, 12.533], [5.137, 8.993, 10.231], [2.81, 5.896, 2.363], [9.904, 12.163, 6.203], [4.075, 8.884, 1.453], [9.127, 0.45, 9.402], [2.738, 0.64, 2.801], [3.54, 6.917, 5.899], [11.552, 12.98, 12.397], [12.737, 11.219, 2.128], [7.702, 3.937, 4.373], [6.489, 13.031, 4.732], [11.053, 7.733, 2.911], [12.172, 8.799, 12.611], [8.365, 3.534, 8.388], [11.82, 7.869, 9.329], [0.349, 12.976, 5.407], [1.902, 9.375, 8.155], [9.36, 0.795, 3.286], [7.715, 4.237, 0.452], [1.16, 3.072, 4.251], [5.037, 3.772, 6.713], [10.172, 3.028, 11.908], [8.586, 8.196, 12.5], [11.217, 2.549, 6.142], [5.447, 3.549, 10.798], [1.805, 12.523, 11.763], [1.589, 9.415, 4.501]]}}, "run_times": ["a learned potential's quench at 0.5 K/ps in LAMMPS, 4 melts to a run, 4 runs (400 atoms): 5,209 to 5,247 s each on 4 vCPUs (AMD EPYC).", "a learned potential's quench of 6 small cells in LAMMPS (81 atoms): 225 s on 4 vCPUs (Intel Xeon).", "r²SCAN-D3 relaxation, 6 runs (80 to 81 atoms): 125 to 494 s each on 16 vCPUs (AMD EPYC, Intel Xeon).", "r²SCAN-D3 single point, 6 runs (80 to 81 atoms): 10 to 29 s each on 16 vCPUs (AMD EPYC, Intel Xeon).", "HSE06 single point, 6 runs (80 to 81 atoms): 29 to 64 s each on 16 vCPUs (AMD EPYC, Intel Xeon)."]}